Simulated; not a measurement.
{"subject": "Segregation of Ni to the coincidence interface of Cu(111) with Ta-terminated WC-type TaN(0001)", "series": ["Guests at the coincidence interface of Cu(111) with Ta-terminated WC-type TaN(0001), in which the guest changes", "Ni at the interfaces of Cu (fcc), in which the other material or the faces that meet changes"], "method": "Plane-wave PAW r²SCAN, at a cutoff of 510 eV, with no spin–orbit coupling, zero-point energy or entropy. The periodic cell has 147 sites and one guest for every 0.66 nm² of the interface, 8.8 Å from its images. Its size is fixed, and its second interface, whose atoms are held, is 14.7 Å away across the Cu. The learned potential PET-MAD proposed forms at the interface from 19 starts. r²SCAN relaxed 6 of those forms, mostly the likeliest to be lowest. The perfect crystal, in a cell of 108 sites, was searched likewise. The starts had the guest both on sites and in holes, and an atom that it replaces goes to the perfect crystal. A guest beside a vacancy wasn't tried, and a large one may lie lower there. Nor was it tried on the sites of the TaN or inside that, where it may lie lower. Relaxations ran to 0.015 eV/Å, looser than the program's default, on 6 k-points with a Gaussian smearing of 0.25 eV. Each energy is a single point on 33 k-points, at a smearing of 0.15 eV, with a search for lower electronic states, extrapolated to no smearing. In those the program solves a few k-points and interpolates to the rest, which isn't its default, and the search's trials take a coarser mesh. The other cells' meshes are about as dense. The other methods are such single points on r²SCAN's lowest structures, scaled to their own volume of Cu: PBEsol (480 eV, lengths × 0.9964) and RPBE (480 eV, lengths × 1.0269). Neighbours are an element's atoms up to 1.25 times as far as its nearest. A segregation energy is a form's energy less that of the guest's lowest form in the perfect crystal, so a negative one means that the interface binds it. Whether the guest would dissolve or precipitate isn't tested.", "known_errors": "In our tests on 6 cases at interfaces, twice the area moved the lowest segregation energy by 0.04 eV on average (8% of the mean size, and at most 0.11 eV), and the change in the work of separation by 0.07 eV on average (8% of the mean size, and at most 0.18 eV). Harder searches on other potentials found a form over 0.05 eV lower, in the bulk or at the interface, in none of 20 random cases, and on the faces in 4 of 20. None of those tests had a compound wire or SiO2. ", "lab_check": "Too few measurements could be compared to pass or fail our segregation energies at interfaces. Against the only one, a loosely measured enthalpy at Al's interface with Al₂O₃, r²SCAN bound the guest too weakly, by 57% of the measured size.", "clean_interface": {"method": "r²SCAN", "surface_cells_of_wire_and_partner": [4, 3], "angle_between_their_shortest_lattice_vectors_deg": 30.0, "wire_strain_percent": 0, "partner_principal_strains_percent": [-0.6, -0.6], "wire_thickness_A": 14.7, "partner_thickness_A": 11.0, "wire_atoms_in_a_full_layer": 12, "wire_atoms_added_at_the_interface": 0, "wires_outer_layers": [{"atoms": 12, "spacing_from_the_partners_first_layer_A": 2.31}], "pairs_across_the_interface": {"Cu-N": {"shortest_A": 3.84}, "Cu-Ta": {"shortest_A": 2.54, "within_3.62_A": {"pairs_per_nm2": 54.2, "mean_A": 2.9}}}, "work_of_separation_J_m2": 3.86, "work_of_parting_one_layer_within_the_wire_J_m2": 3.1, "found_by": "learned potentials' searches over translations and the number of the wire's atoms, with the lowest forms relaxed in r²SCAN. The orientation and termination were chosen, and the interface was kept sharp."}, "in_the_perfect_crystal": [{"form": "in place of Cu", "r²SCAN": {"site_without_the_guest": {"neighbours": "12 Cu at a mean 2.53 Å", "Voronoi_volume_A3": 11.4}, "guest_to_neighbours_A": {"Cu": [2.51, 2.51, 2.51, 2.52, 2.52, 2.52, 2.52, 2.52, 2.52, 2.52, 2.52, 2.52]}, "guest_Voronoi_volume_A3": 11.3, "largest_move_of_the_host_A": 0.02, "guest_Bader_charge_e": -0.08, "guest_Hirshfeld_moment_muB": 0.0}, "PBEsol": {"guest_Hirshfeld_moment_muB": 0.0}, "RPBE": {"guest_Hirshfeld_moment_muB": 0.0}}], "at_the_interface": [{"form": "in place of Cu, 1.2 Å from the plane (the roomiest site)", "such_places_per_nm2": 13.55, "r²SCAN": {"site_without_the_guest": {"neighbours": "9 Cu at a mean 2.54 Å and 3 Ta at a mean 2.93 Å", "Voronoi_volume_A3": 12.6}, "guest_to_neighbours_A": {"Cu": [2.34, 2.52, 2.54, 2.54, 2.54, 2.57, 2.59, 2.69, 2.72], "Ta": [2.42, 3.01, 3.03]}, "guest_Voronoi_volume_A3": 12.5, "largest_move_of_the_host_A": 0.04, "guest_Bader_charge_e": -0.32, "guest_Hirshfeld_moment_muB": 0.0, "segregation_energy_eV": -0.3}, "PBEsol": {"guest_Hirshfeld_moment_muB": 0.0}, "RPBE": {"guest_Hirshfeld_moment_muB": 0.0}}, {"form": "in place of Cu, 1.1 Å from the plane", "such_places_per_nm2": 4.52, "r²SCAN": {"site_without_the_guest": {"neighbours": "9 Cu at a mean 2.54 Å and 3 Ta at a mean 2.82 Å", "Voronoi_volume_A3": 12.3}, "guest_to_neighbours_A": {"Cu": [2.36, 2.36, 2.36, 2.62, 2.62, 2.62, 2.69, 2.69, 2.69], "Ta": [2.72, 2.72, 2.73]}, "guest_Voronoi_volume_A3": 12.2, "largest_move_of_the_host_A": 0.03, "guest_Bader_charge_e": -0.39, "guest_Hirshfeld_moment_muB": 0.0, "segregation_energy_eV": -0.08}}, {"form": "in place of Cu, 3.2 Å from the plane (the tightest site)", "such_places_per_nm2": 4.52, "r²SCAN": {"site_without_the_guest": {"neighbours": "12 Cu at a mean 2.53 Å", "Voronoi_volume_A3": 11.5}, "guest_to_neighbours_A": {"Cu": [2.48, 2.48, 2.48, 2.52, 2.52, 2.52, 2.52, 2.52, 2.53, 2.55, 2.55, 2.56]}, "guest_Voronoi_volume_A3": 11.3, "largest_move_of_the_host_A": 0.02, "guest_Bader_charge_e": -0.09, "guest_Hirshfeld_moment_muB": 0.0, "segregation_energy_eV": 0.0}}, {"form": "in place of Cu, 3.2 Å from the plane", "such_places_per_nm2": 13.55, "r²SCAN": {"site_without_the_guest": {"neighbours": "12 Cu at a mean 2.53 Å", "Voronoi_volume_A3": 11.5}, "guest_to_neighbours_A": {"Cu": [2.48, 2.48, 2.5, 2.5, 2.51, 2.51, 2.52, 2.53, 2.53, 2.55, 2.55, 2.59]}, "guest_Voronoi_volume_A3": 11.3, "largest_move_of_the_host_A": 0.04, "guest_Bader_charge_e": -0.09, "guest_Hirshfeld_moment_muB": 0.0, "segregation_energy_eV": 0.05}}, {"form": "near a site of Cu, whose atom it has pushed into a hole, 0.8 Å from the plane", "such_places_per_nm2": 13.55, "r²SCAN": {"site_without_the_guest": {"neighbours": "9 Cu at a mean 2.54 Å and 3 Ta at a mean 2.93 Å", "Voronoi_volume_A3": 12.6}, "guest_off_that_site_A": 0.77, "guest_to_neighbours_A": {"Cu": [2.34, 2.35, 2.43, 2.43, 2.44, 2.47, 2.78], "Ta": [2.49, 2.59, 2.74]}, "guest_Voronoi_volume_A3": 11.8, "largest_move_of_the_host_but_for_the_pushed_atom_A": 0.86, "guest_Bader_charge_e": -0.49, "guest_Hirshfeld_moment_muB": 0.0, "segregation_energy_eV": 0.5}}, {"form": "near a site of Cu, whose atom it has pushed into a hole, 0.9 Å from the plane", "such_places_per_nm2": 13.55, "r²SCAN": {"site_without_the_guest": {"neighbours": "9 Cu at a mean 2.54 Å and 3 Ta at a mean 2.93 Å", "Voronoi_volume_A3": 12.6}, "guest_off_that_site_A": 0.82, "guest_to_neighbours_A": {"Cu": [2.28, 2.35, 2.35, 2.43, 2.48, 2.62, 2.73], "Ta": [2.52, 2.6]}, "guest_Voronoi_volume_A3": 12.0, "largest_move_of_the_host_but_for_the_pushed_atom_A": 0.88, "guest_Bader_charge_e": -0.38, "guest_Hirshfeld_moment_muB": 0.0, "segregation_energy_eV": 0.57}}], "lowest_form": {"segregation_energy_eV": {"r²SCAN": -0.3, "PBEsol": -0.29, "RPBE": -0.27}, "agreement": "The methods agree on the sign. In r²SCAN, PBEsol and RPBE the interface binds the guest. They span 0.03 eV, or 10% of the largest."}, "cohesion": {"method": "The cell is parted between its two materials by 13 Å of vacuum, with a dipole correction, and relaxed. The change in the work of separation is the guest's energy on the faces less that in its lowest form at the interface (Rice and Wang's measure), so a positive one strengthens it and a negative one embrittles it. This is ideal brittle parting, with no plasticity, and it matters only as far as the guest gathers there. r²SCAN relaxed 5 of the potential's forms on the faces. The two materials stay joined at the cell's second interface.", "lab_check": "This sort missed its lab check, of the sign of a guest's effect on adhesion. With the guest in the lowest form that counted on either face, r²SCAN (in some cases r²SCAN+rVV10) had the right sign in 12 of 13 cases where it lowers a measured adhesion, and in 6 of 11 where it raises one (3 of 11 before we found values on oxides' faces unsound, and stopped counting them). With the guest kept on the wire's face those were 9 of 13 and 9 of 11. Most of the measurements are loose, and a bare face can be far more reactive than a real one.", "doubts": ["Some of these results are doubtful; see the notes after them."], "with_the_guest_on_the_face_of_the_wire": {"form": "in place of Cu, 2.0 Å beneath the outermost plane of the face of Cu", "r²SCAN": {"site_without_the_guest": {"neighbours": "12 Cu at a mean 2.52 Å", "Voronoi_volume_A3": 11.3}, "guest_to_neighbours_A": {"Cu": [2.49, 2.49, 2.49, 2.51, 2.51, 2.51, 2.52, 2.52, 2.52, 2.52, 2.52, 2.52]}, "guest_Voronoi_volume_A3": 11.2, "largest_move_of_the_host_A": 0.02, "guest_Bader_charge_e": -0.06, "guest_Hirshfeld_moment_muB": 0.0, "change_in_work_function_eV": 0.0, "segregation_energy_eV": 0.03}, "PBEsol": {"guest_Hirshfeld_moment_muB": 0.0}, "RPBE": {"guest_Hirshfeld_moment_muB": 0.0}, "change_in_work_of_separation_eV_per_guest": {"r²SCAN": 0.33, "PBEsol": 0.33, "RPBE": 0.3}, "at_this_coverage": {"r²SCAN": {"J_m2": 0.08, "percent_of_the_clean_work": 2.1}}, "agreement": "The methods agree on the sign. In r²SCAN, PBEsol and RPBE it raises the work of this parting, which isn't the easiest. They span 0.03 eV, or 9% of the largest."}, "with_the_guest_on_the_face_of_the_other_material": {"form": "added, 1.8 Å beyond the outermost plane of the face of TaN", "r²SCAN": {"guest_to_neighbours_A": {"Ta": [2.48, 2.48, 2.48], "N": [3.27]}, "largest_move_of_the_host_A": 0.02, "guest_Bader_charge_e": -0.6, "guest_Hirshfeld_moment_muB": 0.57, "change_in_work_function_eV": -0.54, "segregation_energy_eV": -0.27}, "PBEsol": {"guest_Hirshfeld_moment_muB": 0.0}, "RPBE": {"guest_Hirshfeld_moment_muB": 0.0}, "change_in_work_of_separation_eV_per_guest": {"r²SCAN": 0.02, "PBEsol": 0.14}, "at_this_coverage": {"r²SCAN": {"J_m2": 0.0, "percent_of_the_clean_work": 0.1}}}, "notes_on_the_results": {"doubts": ["In r²SCAN, on the faces, the cell without the guest is magnetic, which may be an artefact.", "The clean Cu parts more easily within itself, so this isn't where the joint would break, and its own atoms may also gain by staying on the other face."]}}, "structure": {"about": "The lowest form at the interface, relaxed in r²SCAN, in Å, from the guest outwards. The interface is normal to z.", "cell": [[7.585, 4.379, 0.0], [-7.585, 4.379, 0.0], [0.0, 0.0, 25.724]], "atoms": "Ni 0.00 0.00 0.00; Cu 1.18 2.02 -0.07; Ta -0.52 -0.94 2.17; Cu -1.51 2.01 -0.12; Cu 2.51 -0.32 -0.12; Cu 1.21 0.55 -2.16; Cu -2.52 -0.32 -0.12; Cu 1.01 -2.36 -0.12; Cu -1.34 0.55 -2.16; Cu -0.11 -1.59 -2.17; Cu -1.35 -2.36 -0.08; Ta -0.48 2.00 2.19; Ta 2.01 0.56 2.19; Cu -0.10 2.71 -2.19; Cu 2.43 -1.68 -2.19; N 0.33 0.53 3.66; Ta -3.05 0.56 2.20; Cu -2.63 -1.67 -2.19; Ta 2.05 -2.38 2.20; Cu 0.00 4.07 -0.12; Cu 3.54 2.01 -0.12; Cu 2.41 2.77 -2.19; Cu 3.71 0.55 -2.19; N -2.20 -0.91 3.67; Cu -3.87 2.02 -0.08; N 0.34 -2.38 3.66; Cu -2.63 2.78 -2.19; Ta -3.01 -2.38 2.20; Cu -0.08 1.27 -4.24; Ta -0.52 -3.82 2.20; Cu -3.84 0.56 -2.19; Cu 1.18 -0.91 -4.24; Cu -1.36 -0.91 -4.25; N -2.19 2.00 3.67; N 2.86 -0.91 3.67; Cu 5.05 -0.03 -0.11; N 0.33 3.46 3.67; Cu -5.06 -0.02 -0.11; N 2.87 2.00 3.67; Cu 2.44 1.29 -4.25; Ta 4.54 -0.94 2.20; Cu -2.60 1.29 -4.25; Ta -0.51 -0.92 5.09; Cu -0.08 -3.08 -4.25; Ta -0.51 2.00 5.09; Ta 2.02 0.54 5.09; Cu 1.17 3.47 -4.26; Cu -1.35 3.47 -4.25; Cu 3.70 -0.91 -4.26; Cu -3.88 -0.91 -4.25; Ta -3.04 0.54 5.09; Ta 2.02 -2.38 5.09; N -4.72 0.54 3.67; Ta -5.58 -0.94 2.20; Cu -0.09 -0.18 -6.31; Ta -3.04 -2.38 5.09; Ta -0.51 -3.84 5.09; N 5.39 0.54 3.67; N 0.33 0.54 6.54; Cu 4.97 1.27 -4.26; Cu 6.28 0.56 -2.19; Cu 1.18 2.01 -6.32; Cu -1.35 2.01 -6.32; Cu 2.44 -0.18 -6.32; Cu -6.40 0.56 -2.19; Cu -5.14 1.27 -4.26; Cu -2.61 -0.18 -6.32; Cu 1.18 -2.37 -6.32; Cu -1.35 -2.37 -6.32; Ta 4.55 -0.92 5.09; N -2.19 -0.92 6.54; N 0.34 -2.38 6.54; N -2.19 2.00 6.54; N 2.86 -0.92 6.54; N 0.34 3.46 6.54; N 2.86 2.00 6.54; Cu -0.09 4.20 -6.32; Cu 3.71 2.01 -6.32; Ta -5.56 -0.92 5.09; Cu -3.87 2.01 -6.32; Cu 4.97 -0.18 -6.32; Ta -0.51 -0.92 7.99; N -4.72 0.54 6.54; Cu -5.14 -0.18 -6.32; Ta -0.51 2.00 7.99; Ta 2.02 0.54 7.99; Cu 1.17 0.54 -8.38; N 5.39 0.54 6.54; Cu -1.35 0.55 -8.39; Cu -0.08 -1.65 -8.38; Ta -3.04 0.54 7.99; Ta 2.02 -2.38 7.99; Cu -0.08 2.74 -8.38; Ta -3.04 -2.38 7.99; Ta -0.51 -3.84 7.99; Cu 2.45 -1.64 -8.38; Cu -2.61 -1.64 -8.38; Cu 2.45 2.73 -8.38; Cu 3.71 0.55 -8.39; Cu -2.61 2.73 -8.38; Ta 4.55 -0.92 7.99; Cu -3.89 0.55 -8.38; N 0.33 0.54 9.41; N -2.20 -0.91 9.41; N 0.34 -2.38 9.41; Ta -5.56 -0.92 7.99; N -2.19 2.00 9.41; N 2.86 -0.91 9.41; N 0.33 3.47 9.41; N 2.87 2.00 9.41; Cu 6.23 0.55 -8.38; Cu -0.10 1.31 -10.45; N -4.72 0.54 9.41; Cu 1.18 -0.91 -10.46; Cu -6.41 0.55 -8.39; Cu -1.31 -0.92 -10.45; Cu 2.42 1.24 -10.45; Cu -2.64 1.24 -10.45; N 5.39 0.54 9.41; Cu -0.11 -3.14 -10.45; Ta -0.52 -0.94 10.88; Ta -0.48 2.00 10.88; Cu 1.22 3.46 -10.45; Ta 2.01 0.56 10.88; Cu -1.35 3.46 -10.46; Cu 3.75 -0.92 -10.45; Cu -3.88 -0.91 -10.46; Ta -3.05 0.56 10.88; Ta 2.05 -2.38 10.88; Ta -3.01 -2.38 10.88; Ta -0.52 -3.82 10.88; Cu 4.96 1.31 -10.45; Cu -5.16 1.31 -10.45; Ta 4.54 -0.94 10.88; Ta -5.58 -0.94 10.88; Cu 0.00 -0.04 -12.53; Cu -1.52 2.01 -12.53; Cu 1.18 2.00 -12.57; Cu 2.53 -0.34 -12.53; Cu -2.53 -0.34 -12.53; Cu 1.01 -2.37 -12.53; Cu -1.35 -2.38 -12.57; Cu 0.00 4.04 -12.53; Cu 3.53 2.01 -12.53; Cu -3.88 2.00 -12.57; Cu -5.05 -0.04 -12.53; Cu 5.06 -0.04 -12.53"}, "run_times": ["relaxations with the learned potential PET-MAD, which propose the guest's sites, 3 runs (108 to 147 atoms): 90 to 269 s each on 16 vCPUs (AMD EPYC, Intel Xeon).", "r²SCAN relaxation, 3 runs (108 atoms): 95 to 361 s each on 8 vCPUs (AMD EPYC).", "r²SCAN relaxation, in which at least one calculation stopped for want of memory, 5 runs: 332 to 4,378 s each on 8 vCPUs (AMD EPYC, Intel Xeon).", "r²SCAN relaxation (109 atoms): 11 s on one H200.", "r²SCAN single point, with a search for lower electronic states, in the DFT code, 3 runs (108 to 147 atoms): 36 to 220 s each on one H200.", "r²SCAN single point, with a search for lower electronic states, in the DFT code (108 atoms): 453 s on 16 vCPUs (AMD EPYC).", "PBEsol stresses of the perfect crystal, for its lattice, in the DFT code (1 atoms): 4 s on 16 vCPUs (AMD EPYC).", "PBEsol single point, with a search for lower electronic states, in the DFT code, 3 runs (108 to 147 atoms): 542 to 1,245 s each on 16 vCPUs (AMD EPYC, Intel Xeon).", "PBEsol single point, with a search for lower electronic states, in the DFT code, 2 runs (108 to 147 atoms): 22 to 85 s each on one H200.", "RPBE stresses of the perfect crystal, for its lattice, in the DFT code (1 atoms): 5 s on 16 vCPUs (AMD EPYC).", "RPBE single point, with a search for lower electronic states, in the DFT code, 3 runs (108 to 147 atoms): 741 to 2,299 s each on 16 vCPUs (AMD EPYC, Intel Xeon).", "RPBE single point, with a search for lower electronic states, in the DFT code, 4 runs (108 to 148 atoms): 30 to 94 s each on one H100.", "r²SCAN relaxation, 9 runs (147 atoms): 269 to 1,619 s each on 16 vCPUs (AMD EPYC, AMD EPYC 9755, Intel Xeon).", "r²SCAN relaxation, in which at least one calculation stopped for want of memory, 7 runs: 581 to 2,291 s each on 16 vCPUs (AMD EPYC, Intel Xeon).", "r²SCAN relaxation, 4 runs (147 to 148 atoms): 863 to 2,247 s each on 32 vCPUs (AMD EPYC 9755, Intel Xeon).", "r²SCAN single point, with a search for lower electronic states, in the DFT code, 7 runs (147 to 148 atoms): 776 to 11,693 s each on 32 vCPUs (AMD EPYC, AMD EPYC 9755, Intel Xeon).", "r²SCAN single point, with a search for lower electronic states, in the DFT code, 2 runs (147 to 148 atoms): 49 to 61 s each on one H100.", "r²SCAN relaxation, 4 runs (147 to 148 atoms): 30 to 47 s each on one H100.", "r²SCAN single point, with a search for lower electronic states, in the DFT code, in which at least one calculation stopped for want of memory (147 atoms): 4,611 s on 16 vCPUs (AMD EPYC).", "PBEsol single point, with a search for lower electronic states, in the DFT code, 3 runs (147 to 148 atoms): 56 to 97 s each on one H100.", "RPBE single point, with a search for lower electronic states, in the DFT code (147 atoms): 85 s on one H200."]}